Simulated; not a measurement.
{"formula": "Zr2AgAl2", "space_group": "P4/mbm", "property": "electric field gradients and quadrupole couplings", "method": {"name": "r²SCAN", "program": "dft", "known_error": "In our tests on 74 crystals, 83 quadrupole couplings of various elements lay typically 10% from the measured ones, and within 25% four times in five, though small ones can be far off."}, "notes": ["The gradients are for atoms at rest. Vzz is the tensor's principal value of largest size. A coupling is the size of eQVzz/h, for the isotope's tabulated quadrupole moment Q (Stone, IAEA, INDC(NDS)-0833, 2021)."], "caution": "Some of these results are doubtful; see the notes after them.", "values": {"sites": {"Zr": {"Vzz_1e21_V_per_m2": -7.96, "asymmetry": 0.01, "isotope": "91Zr", "quadrupole_coupling_size_MHz": 33.9, "highest_NQR_line_MHz": 10.2}, "Ag": {"Vzz_1e21_V_per_m2": -2.22, "asymmetry": 0.0}, "Al": {"Vzz_1e21_V_per_m2": -1.8, "asymmetry": 0.33, "Vzz_axis": "along c", "isotope": "27Al", "quadrupole_coupling_size_MHz": 6.38, "highest_NQR_line_MHz": 1.87}}}, "structure": {"cell": {"a": 6.659, "c": 4.305}, "sites": [["Zr", "4g", 0.1639, 0.6639, 0], ["Ag", "2b", 0, 0, 0.5], ["Al", "4h", 0.3629, 0.8629, 0.5]], "relaxed_in": "r²SCAN", "starting_structure": "a calculated one from the Alexandria database"}, "ground_state": {"method": "r²SCAN", "program": "dft", "energy_above_hull_meV_per_atom": 43, "magnetic_order": "none"}, "notes_on_the_results": {"notes": ["By Löwdin's projections, Al's p orbital along the axis of Vzz holds 0.95 electrons, and the two across it 0.82 each on average. These counts move charge from anions to cations, so they compare only between sites with like neighbours, and to about 0.03 electron. In our tests an imbalance of under 0.2 electron followed the gradient poorly.", "At Zr and Ag, a coarser mesh of k-points may change the gradient by up to a quarter, or by 0.04 × 10²¹ V/m² where it is small."]}, "run_times": {"this_property": ["r²SCAN single point with electric field gradients (10 atoms, 2,106 k-points): 12 s on 16 vCPUs (AMD EPYC).", "r²SCAN single point with electric field gradients (10 atoms, 980 k-points): 24 s on 4 vCPUs (AMD EPYC).", "r²SCAN single point (10 atoms, 448 k-points): 12 s on 4 vCPUs (AMD EPYC).", "Together these used 5.6 vCPU-minutes."]}}